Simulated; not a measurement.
{"material": "amorphous Al₇₈Si₂₂ oxynitride with 50% N", "nominal_atomic_percent": {"Al": 34.09, "N": 28.15, "O": 28.15, "Si": 9.62}, "how_its_cells_were_made": "The learned potential PET-MAD-S 1.6 cooled 6 melts of about 102 atoms (starting temperature 3800 to 4300 K) at 83 to 94 K/ps, with its pressure corrected to DFT's, to 45% of their starting temperature, and then to 300 K in a few ps. VASP, in r²SCAN+rVV10 without spin, then relaxed each glass's atoms and volume at 0 K. Springs kept the hot anions from pairing. So fast a quench leaves more disorder than a real glass has, and the composition may really crystallise or unmix.", "cell": "Number 3 of 6. One cell's values scatter about the glass's.", "atoms_in_the_cell": {"Al": 35, "N": 29, "O": 29, "Si": 10}, "structure": {"method": "A learned potential's quench, last relaxed in r²SCAN+rVV10 by our DFT code.", "cubic_cell_side_angstrom": 10.334, "positions_angstrom": {"Al": [[5.65, 2.48, 3.66], [10.08, 3.39, 0.05], [8.03, 4.19, 1.77], [5.99, 10.16, 7.1], [0.74, 0.67, 1.49], [9.29, 7.29, 3.89], [9.36, 1.25, 7.66], [4.07, 2.71, 6.38], [5.71, 7.98, 2.38], [4.21, 1.05, 8.85], [9.18, 9.81, 5.71], [8.17, 5.67, 9.18], [4.41, 3.95, 9.19], [1.42, 7.87, 2.13], [6.87, 9.46, 4.37], [8.73, 8.71, 1.41], [4.83, 4.67, 2.12], [2.17, 8.79, 8.4], [10.2, 5.16, 5.03], [5.15, 7.26, 5.81], [9.47, 8.47, 8.66], [0.12, 5.87, 0.98], [7.35, 0.01, 9.73], [3.2, 6.39, 10.11], [0.85, 3.02, 6.31], [7.58, 7.34, 6.59], [5.44, 8.13, 8.93], [2.59, 3.18, 3.7], [8.02, 1.12, 2.32], [10.33, 5.76, 7.89], [3.38, 9.39, 0.6], [3.49, 6.1, 3.74], [3.06, 0.09, 6.1], [1.95, 7.49, 5.55], [7.1, 4.86, 4.4]], "N": [[0.49, 2.27, 7.95], [10.09, 5.12, 9.61], [8.34, 8.91, 10.0], [7.0, 3.27, 5.48], [10.05, 4.21, 1.81], [8.85, 6.88, 7.85], [2.54, 7.72, 3.63], [5.59, 2.54, 9.73], [3.58, 6.24, 5.67], [2.45, 8.85, 6.63], [8.81, 2.49, 3.34], [5.95, 8.29, 7.11], [7.49, 4.15, 8.28], [9.94, 7.45, 2.12], [3.01, 0.04, 4.23], [7.6, 5.62, 0.67], [4.46, 0.98, 6.98], [0.87, 3.75, 4.47], [8.28, 8.3, 5.06], [0.81, 1.89, 0.19], [6.46, 4.04, 2.85], [1.25, 1.76, 2.97], [4.65, 5.19, 0.33], [3.19, 4.59, 2.87], [6.86, 1.01, 3.78], [5.22, 8.52, 4.37], [7.82, 1.34, 8.59], [6.55, 5.83, 5.93], [3.59, 8.14, 9.54]], "O": [[5.05, 3.87, 7.34], [1.75, 1.47, 5.73], [2.58, 3.8, 6.59], [10.05, 4.5, 6.63], [9.61, 9.81, 7.42], [1.85, 6.54, 0.94], [5.72, 10.01, 8.96], [4.12, 0.63, 0.3], [4.28, 9.08, 2.1], [7.32, 8.74, 2.59], [1.75, 9.5, 1.36], [6.24, 6.47, 8.92], [1.52, 6.27, 7.1], [4.14, 2.7, 4.64], [4.74, 2.29, 2.12], [3.12, 2.6, 8.99], [9.22, 1.54, 5.83], [3.32, 5.36, 8.56], [7.29, 0.08, 5.97], [8.71, 5.54, 4.08], [0.19, 9.95, 4.5], [5.09, 6.37, 2.87], [2.41, 0.27, 8.84], [8.24, 2.97, 0.32], [0.39, 6.83, 4.89], [5.79, 7.71, 0.61], [9.38, 0.09, 1.83], [6.76, 0.79, 1.0], [0.76, 8.12, 9.11]], "Si": [[6.1, 6.15, 0.19], [2.87, 5.38, 6.97], [5.32, 1.61, 0.82], [7.96, 1.99, 4.83], [0.04, 3.11, 3.11], [6.61, 4.31, 6.84], [7.28, 2.78, 9.25], [1.43, 0.64, 4.29], [3.71, 9.0, 3.67], [1.62, 1.77, 9.07]]}}, "density": {"method": "The volume that VASP's r²SCAN+rVV10 gave after the learned potential's quench.", "known_error": "It was 4% from the measured density (root mean square) in 45 oxide glasses and dense films.", "g_per_cm3": 3.15}, "thermal_conductivity": {"method": "Calculated by the harmonic theory of Allen and Feldman, in r²SCAN+rVV10 without spin, by our plane-wave PAW DFT code. That relaxed the cell's atoms again at its volume, to 0.003 eV/Å, and found its force constants by perturbation theory, at 500 eV and Γ. They were interpolated to 4×4×4 wavevectors, with the long-ranged forces of the Born charges. A mode's diffusivity sums its couplings to the others by the heat flux, and we gave that sum's delta function a Gaussian's standard deviation of 1.6 meV, which is four spacings of the lower half of the modes. The modes have Bose–Einstein statistics, and the structure is frozen at every temperature. Anharmonicity, the long free paths of sound waves, any electrons' heat and a film's interfaces are left out.", "known_error": "It usually reads low, and it failed its check on films. For about 55 bulk oxide glasses at room temperature, it gave a median 0.8 of the measured value, and 0.65 to 1.1 for eight in ten. About a quarter of those were measured as diffusivities, which we multiplied by our own heat capacities. For 19 oxide and nitride films the median was 0.8 too, but that range was 0.5 to 1.6, and it predicted the changes between one laboratory's films no better than assuming none. In–Zn and In–Ga–Zn oxides read 0.45 to 0.75, and no oxide of Hf or Zr could be checked. Other temperatures are nearly unchecked, and the cold values can be much lower still, as Si₃N₄'s was at 100 K.", "cautions": ["Some of these results are doubtful; see the notes after them."], "at_300_k_w_per_m_k": 1.53, "along_x_y_and_z_at_300_k_w_per_m_k": [1.5, 1.47, 1.62], "by_temperature_w_per_m_k": {"100 K": 0.548, "150 K": 0.9, "200 K": 1.17, "250 K": 1.38, "300 K": 1.53, "400 K": 1.72, "500 K": 1.84, "600 K": 1.9}, "notes_on_the_results": {"cautions": ["In this cell, halving or doubling the Gaussian changes the value at 100 K by 12%."]}}, "dielectric_response": {"method": "Perturbation theory in r²SCAN+rVV10 by our DFT code, on a shifted 2×2×2 mesh, with the ions' part from the harmonic modes at Γ. One soft mode can dominate that part in a cell.", "known_error": "These weren't themselves checked against measurements. In 356 oxide cells both constants were a median 2% above those of a method in VASP, whose static constant erred by about 25% against measured oxides. That one was 1.6 to 1.8 times too high for five of nine films with much La or Zr, and only 0.4 to 0.6 of the four highest measured constants, those of Nb₂O₅, SrTa₂O₆, LaLuO₃ and a bismuth borate.", "electronic_dielectric_constant": 3.55, "static_dielectric_constant": 9.45, "mean_born_charges_e": {"Al": 2.73, "N": -2.32, "O": -2.06, "Si": 3.14}}, "run_times": ["r²SCAN+rVV10 relaxation, perturbation theory with a field and Allen–Feldman sums in our DFT code (103 atoms): 281 s on 16 vCPUs (AMD EPYC)."]}